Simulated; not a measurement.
{"formula": "LaCoP", "space_group": "I4_1md", "property": "orbital make-up of the electronic states", "method": {"name": "r²SCAN, with Löwdin's projections of the states", "program": "our DFT code", "known_error": "In our tests on 61 crystals, our DFT code and VASP agreed within 0.05 eV on a centre and 1 point on a share nine times in ten, but another choice of orbitals often changes a share by 10 to 60% of itself, and typically moves a centre by 0.1 eV, or by 0.3 for an early metal's d and 0.7 for a metal's p."}, "notes": ["Our DFT code projects the states on free atoms' orbitals, made orthogonal by Löwdin's method, and our own script averages over energy, so counts and shares are approximate.", "A shell's centre is the mean energy of the middle 80% of its filled states, over all its element's atoms, and its marks are the means around their 10% and 90% points. Its count includes its share of the bonds, so a formally empty shell has one too.", "Energies are from the Fermi level, and states are counted down to −12 eV, or −17 for La 5d and P 3p. A shell may have gaps between its marks, so its centre is a mean and needn't be a level. Weight in a distant band can pull a mark far out, and the centre too.", "Densities of states are of both spins, and are converged to about 5%, except beside narrow peaks and in dips. Those at the Fermi level are averaged over about 0.1 eV, so beside a steep edge they take in its tail.", "The rest of the states lies in shells that aren't named, such as most elements' outer s, or in no orbital, as between the atoms. Most metals' empty p shells aren't projected on, so their neighbours' counts and shares take in part of that weight.", "The d shell of La is wide enough to take in part of the neighbours' states, so its weight in the filled states and at the Fermi level can be too high.", "The f shell of La is empty in the free atom, so its count is mixed in from other states, and its weight in the filled states and at the Fermi level depends much on the projection.", "The remaining notes are on the crystal's structure and ground state.", "r²SCAN puts the magnetic metals Cr, Fe and Co too low in energy beside many of their compounds, so one that has been made can seem unstable, most of all where that element is among its competing phases.", "r²SCAN can give a metal moments that are too large, or that the real one lacks, and can choose the wrong order."], "structure": {"cell": {"a": 4.084, "c": 14.12}, "sites": [["La", "4a", 0, 0, 0], ["Co", "4a", 0, 0, 0.4174], ["P", "4a", 0, 0, 0.5804]], "relaxed_in": "r²SCAN", "starting_structure": "a calculated one from the Alexandria database"}, "values": {"filled_shells": {"La 5d": {"electrons_per_atom": 2.2, "centre_eV": null, "lower_mark_eV": null, "upper_mark_eV": -1.0}, "La 4f": {"electrons_per_atom": 0.2, "centre_eV": -2.0, "lower_mark_eV": -5.2, "upper_mark_eV": -0.6}, "Co 3d": {"electrons_per_atom": 7.8, "centre_eV": -2.24, "lower_mark_eV": -4.1, "upper_mark_eV": -1.0}, "P 3p": {"electrons_per_atom": 3.9, "centre_eV": -3.68, "lower_mark_eV": -5.3, "upper_mark_eV": -1.4}}, "states_at_the_fermi_level_per_eV_per_atom": null, "mean_states_per_eV_per_atom_in_ranges_from_the_fermi_level": {"−1.5 to 0 eV": 0.77, "−0.3 to 0 eV": 0.11, "0 to 0.3 eV": 1.0, "0 to 1.5 eV": 0.69}, "shares_at_the_fermi_level_percent": {"Co 3d": 59, "La 5d": 22, "P 3p": 6, "La 4f": 5, "the rest": 9}, "states_at_the_fermi_level_per_eV_per_atom_of_its_element": null}, "ground_state": {"method": "r²SCAN", "program": "our DFT code", "energy_above_hull_meV_per_atom": 195, "magnetic_order": "ferromagnetic"}, "notes_on_the_results": {"notes": ["Part of La 5d lies far down, among the s bands, which pull its lower mark down to −8.3 eV, and can pull its centre too, which comes out at −2.99 eV, so neither is given as a value.", "No value is given for the states at the Fermi level, since the states vary too steeply with energy there for an average to describe them.", "Within 1.5 eV of the Fermi level the density of states, per eV and atom and averaged over about 0.1 eV, is highest (1.59) at −1.05 eV. It stays above half of that from −2.08 to −0.83 eV, which reaches beyond those 1.5 eV. Within 1.5 eV of the Fermi level it is lowest (0.12) at −0.15 eV."]}, "run_times": {"this_property": ["Our DFT code, r²SCAN single point with density of states (6 atoms, 9×9×9 k-mesh, 17×17×17 k-mesh for the density of states, spin-polarised): 75 s on 16 vCPUs (AMD EPYC)."]}}